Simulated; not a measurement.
{"formula": "(NH4)2Zn5(HPO3)6·4H2O", "space_group": "P-1", "property": "Bader charges", "method": {"name": "r²SCAN+rVV10, with Bader's analysis of the density", "program": "our DFT code", "known_error": "In our tests on over 100 crystals, our DFT code's and VASP's mean charges of an element differed by 0.01 e in the median, and by about 0.3 e at most, in perchlorates, where our DFT code's match a calculation with all the electrons."}, "notes": ["Sites are numbered by element in the order of the structure's list, and are given only where an element's atoms differ by 0.05 e or more.", "A Bader charge is not an oxidation state: in a salt it's usually smaller, and in an alloy it also counts how the atoms share the space.", "Our own script averages the atoms' charges, and gives any maximum of the density on a bond between two like atoms of a non-metal or metalloid to those atoms.", "The remaining notes are on the crystal's structure and ground state.", "The gap in r²SCAN+rVV10 is typically 20 to 30% too narrow, by our tests."], "values": {"mean_charges_e": {"N": -1.19, "H": 0.26, "Zn": 1.41, "P": 3.66, "O": -1.46}, "charges_of_unlike_sites_e": {"H1": 0.61, "H2": 0.63, "H3": 0.5, "H4": 0.62, "H5": 0.51, "H6": 0.64, "H7": 0.51, "H8": -0.57, "H9": 0.51, "H10": -0.58, "H11": -0.58, "Zn1": 1.46, "Zn2": 1.39, "Zn3": 1.4, "O1": -1.54, "O2": -1.52, "O3": -1.53, "O4": -1.52, "O5": -1.23, "O6": -1.52, "O7": -1.21, "O8": -1.51, "O9": -1.52, "O10": -1.51, "O11": -1.51}, "mean_basin_volumes_Å3": {"N": 16.4, "H": 4.4, "Zn": 10.3, "P": 3.8, "O": 16.9}}, "structure": {"cell": {"a": 7.159, "b": 9.654, "c": 10.064, "alpha": 63.96, "beta": 85.22, "gamma": 70.63}, "sites": [["N", "2i", 0.2607, 0.9716, 0.6485], ["H", "2i", 0.061, 0.2356, 0.7685], ["H", "2i", 0.1878, 0.7318, -0.0342], ["H", "2i", 0.1599, 0.9587, 0.728], ["H", "2i", 0.2451, 0.6982, 0.1238], ["H", "2i", 0.2235, 0.0943, 0.5762], ["H", "2i", 0.1997, 0.2085, 0.8915], ["H", "2i", 0.2512, 0.9096, 0.589], ["H", "2i", 0.4327, 0.8255, 0.2678], ["H", "2i", 0.4029, 0.9337, 0.6937], ["H", "2i", 0.4508, 0.477, 0.9084], ["H", "2i", 0.4457, 0.3396, 0.4384], ["Zn", "1a", 0, 0, 0], ["Zn", "2i", 0.1536, 0.6392, 0.5224], ["Zn", "2i", 0.1607, 0.2922, 0.1615], ["P", "2i", 0.2683, 0.9349, 0.2968], ["P", "2i", 0.256, 0.4163, 0.3651], ["P", "2i", 0.2733, 0.4901, 0.8487], ["O", "2i", 0.0993, 1.0014, 0.1808], ["O", "2i", 0.1264, 0.656, 0.8319], ["O", "2i", 0.1325, 0.3109, 0.462], ["O", "2i", 0.1811, 0.591, 0.3517], ["O", "2i", 0.1588, 0.1484, 0.8479], ["O", "2i", 0.2111, 0.8417, 0.4541], ["O", "2i", 0.2272, 0.7803, 0.0215], ["O", "2i", 0.209, 0.3453, 0.9554], ["O", "2i", 0.2717, 0.4241, 0.2105], ["O", "2i", 0.3137, 0.482, 0.7005], ["O", "2i", 0.3336, 0.0732, 0.292]], "relaxed_in": "r²SCAN+rVV10", "starting_structure": "a measured one from the Crystallography Open Database"}, "ground_state": {"method": "r²SCAN+rVV10", "program": "our DFT code", "energy_above_hull_meV_per_atom": 14, "magnetic_order": "none"}, "notes_on_the_results": {"notes": ["The basins leave out 2% of the cell, where the density is under 0.001 electrons per bohr³."]}, "run_times": {"this_property": ["Our DFT code, r²SCAN+rVV10 single point with Bader charges (57 atoms, 80 k-points): 69 s on 16 vCPUs (AMD EPYC)."]}}